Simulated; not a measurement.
{"formula": "SrCaMgSbAs", "space_group": "Cmc2_1", "property": "point defect", "of": {"defect": "Li on Mg's site"}, "method": {"name": "HSE06 supercell at one k-point, with the atoms held where r²SCAN+rVV10 left them after a search in PBEsol, and corrected for its size", "program": "VASP 6.6.1, with our DFT code for the band gap and the permittivities, and pydefect 0.10.1 for the correction"}, "notes": ["Charges from +1 to −1 were calculated, in a supercell of 50 atoms whose images lie 11.7 Å apart. There, at one mean-value k-point, away from Γ, VASP relaxed eight defect structures with PBEsol, and then, with r²SCAN+rVV10, the best at each charge that the defect held. A relaxation stops, often at its first step in the second functional, once it is predicted to gain under 4 meV more in the first or 8 meV in the second, and that gain is counted. One that runs out of steps may have up to 50 meV left. The size correction (after Kumagai and Oba) uses a static permittivity of 13.5 to 15.1 by axis.", "Only the nearest neighbours are listed, so longer bonds may be left out.", "A shallow level's depth isn't the hybrid's own, since the model takes its mass and permittivity from the study in r²SCAN.", "The remaining notes are on the crystal's structure and ground state.", "The gap in r²SCAN+rVV10 is typically 20 to 30% too narrow, by our tests.", "With spin–orbit coupling a gap in r²SCAN+rVV10 is usually too narrow, so it needn't be nearer the real one than the gap without."], "caution": "Some of these results are doubtful; see the notes after them.", "structure": {"cell": {"a": 4.494, "b": 17.094, "c": 7.605}, "sites": [["Sr", "4a", 0, 0.2106, 0], ["Ca", "4a", 0, 0.0344, 0.3557], ["Mg", "4a", 0, 0.4036, 0.1879], ["Sb", "4a", 0, 0.4348, 0.5639], ["As", "4a", 0, 0.1676, 0.5975]], "relaxed_in": "r²SCAN+rVV10", "starting_structure": "a calculated one from the Open Quantum Materials Database"}, "values": {"host_band_gap_eV": 1.56, "stable_charges": [0, -1], "transition_levels": [{"charges": "0/-1", "above_valence_band_eV": 0.05, "below_conduction_band_eV": 1.51, "kind": "shallow acceptor"}]}, "ground_state": {"method": "r²SCAN+rVV10", "program": "our DFT code", "energy_above_hull_meV_per_atom": 0, "magnetic_order": "none"}, "notes_on_the_results": {"notes": ["VASP then ran HSE06 on two of the defect's structures and on the perfect cell, with the atoms held. Those are the states that were stable in r²SCAN or might become so, and the hybrid hasn't tested any other charge. The valence-band top is the perfect cell's highest level, moved by r²SCAN's step from its k-point to the true top, and the gap of 1.6 eV is HSE06's by our DFT code. These values leave out spin–orbit coupling, which narrows the ground state's gap by 0.14 eV.", "As the Fermi level rises through the gap, the defect's charge goes from 0 to −1. (0/−1) is shallow: no deeper state of its hole was found, and a hydrogen-like model with a calculated band mass of 0.78 free-electron masses binds it by roughly 0.052 eV. No positive state was found to be stable in the gap.", "Counting from the valence-band top, the study from r²SCAN+rVV10's energies, in the same gap, has (0/−1) shallow, about 0.052 eV from the valence-band top by a hydrogen-like model.", "At a charge of −1, it has 2 As at 2.66 Å and 2 Sb at 2.94 Å, where Mg had 2 As at 2.65 Å and 2 Sb at 2.91 Å.", "In HSE06 some of the charge is in a band at a charge of 0, so that state is left out.", "These further numbers aren't settled. A state at a charge of 0 isn't counted, since some of the charge is in a band. If it is counted, then by HSE06's own states, at 0 and −1, (0/−1) lies 0.16 eV above the valence-band top. The energy of so spread a hole depends on the cell. At its one k-point, the perfect crystal's highest filled level lies 0.11 eV below the valence-band top, and the hole gains up to 0.09 eV by exchange with itself."], "on_the_method": {"known_error": "Only two deep acceptors' levels were checked, which were 0.06 and 0.13 eV deeper than measured."}}, "run_times": {"this_property": ["Our DFT code, r²SCAN single point, 2 runs (10 atoms): 16 s (45 k-points) and 40 s (160 k-points) on 4 vCPUs (Intel Xeon).", "Our DFT code, r²SCAN single point with band energies, 2 runs (10 atoms, 45 k-points): 20 s (bands at 8 k-points) and 54 s (bands at 62 k-points) on 4 vCPUs (Intel Xeon).", "Our DFT code, HSE06 single point with band energies (10 atoms, 48 k-points, bands at 1 k-point): 2.4 min on 16 vCPUs (Intel Xeon).", "Our DFT code, r²SCAN single point with band energies (10 atoms, 80 k-points, bands at 4 k-points): 21 s on 4 vCPUs (Intel Xeon).", "Our DFT code, r²SCAN DFPT Γ-point phonons, permittivity and Born charges with their ground state (10 atoms, 80 k-points, further k-points of its own for the field's response): 56 s on 16 vCPUs (AMD EPYC).", "pydefect, finite-size charge corrections, 8 runs: 2 s each on 4 vCPUs, summing to 16 s.", "Its runs, timed or not, include those on the perfect crystal, and the semilocal search for the defect's structures."]}}